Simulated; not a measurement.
{"formula": "CrB2", "space_group": "P6_3/mmc", "property": "surface energy and work function", "of": {"face": "(0 0 0 1)", "terminations": ["Cr, with 2 B at 1.41 Å beneath it as cut", "B, with B at 0.64 Å beneath it as cut"]}, "method": {"name": "r²SCAN on a slab", "program": "dft", "known_error": "In our r²SCAN tests on four faces of Fe and Ni, work functions were 0.25 to 1.0 eV too low, and Fe's mean surface energy matched measurement; other magnets' are untested."}, "notes": ["The slab was started in the crystal's magnetic order, and no other was tried at the face.", "The surface stress is rough: in our test on one face of a metal, it went from 0.8 to 1.9 N/m with the mesh and the thickness.", "The moments are sizes, for each element's outermost atoms, however deep those lie. Each is within a sphere whose radius is about 0.4 of its atom's shortest bond, so a change in that bond at the face changes the value by that alone.", "The cut breaks 54.8 Cr–B (2.09 to 2.22 Å) bonds per nm², for the two new faces together.", "The slab's two sides differ, so its energy and stress are their means, and any pair of numbers is in the order of the terminations.", "The slab is bare and stoichiometric. A learned potential (PET-OMat) chose its cut and starting positions, from which r²SCAN relaxed it, with its middle held. A reconstruction may have been missed, and no other thickness was tried.", "The remaining notes are on the crystal's structure and ground state.", "r²SCAN puts the magnetic metals Cr, Fe and Co too low in energy beside many of their compounds, so one that has been made can seem unstable, most of all where that element is among its competing phases."], "caution": "The crystal's structure or ground state is in some doubt; see the notes after the results.", "structure": {"cell": {"a": 2.904, "c": 12.737}, "sites": [["Cr", "4f", "1/3", "2/3", 0.639], ["B", "2b", 0, 0, 0.25], ["B", "2c", "1/3", "2/3", 0.25], ["B", "4f", "1/3", "2/3", 0.025]], "relaxed_in": "r²SCAN", "starting_structure": "a guess, made by putting other elements into another crystal's structure, and relaxing or resizing it with learned potentials", "slab": {"atoms": 24, "thickness_A": 12.7, "surface_cell": {"a": 2.9, "b": 5.03, "gamma": 90.0}}}, "values": {"mean_surface_energy_J_per_m2": 3.82, "work_function_eV": [5.1, 5.47], "mean_tensile_surface_stress_averaged_over_directions_N_per_m": -1.7, "outer_atoms_move_out_from_slab_middle_A": [{"Cr": 0.11}, {"B": -0.05}], "moment_within_spheres_of_topmost_atoms_μB": [{"Cr": 2.79}, {"Cr": 1.39}], "their_moment_within_spheres_in_the_crystal_μB": [{"Cr": 0.31}, {"Cr": 0.31}]}, "measured": ["Measured on CrB2 (P6/mmm): work function 3.18 eV.", "Measured on CrB2 (P6/mmm): work function 3.18 eV (extrapolated to 0 K from linear high-temperature dependence).", "Measured on CrB2 (P6/mmm): work function 3.2 eV (298 K).", "Measured on CrB2 (P6/mmm): work function 3.36 eV.", "Measured on CrB2 (hexagonal, P6/mmm): work function 3.4 eV."], "ground_state": {"method": "r²SCAN", "program": "dft", "energy_above_hull_meV_per_atom": 11, "magnetic_order": "antiferromagnetic", "kind_of_order_is_decided_in_this_method": false}, "notes_on_the_results": {"notes": ["Another cut of this face gives 3.73 J/m², as the mean of its two sides.", "The remaining notes are on the crystal's structure and ground state.", "The crystal lies 11 meV per atom above another structure of this formula, a measured one (COD 1510641) in space group P6/mmm.", "The magnetic order is undecided, since the lowest states are too close to rank with confidence. DFT often gives a metal weak moments that the real one lacks, so this one's may not be real."]}, "run_times": {"this_property": ["The learned potential PET-OMat, first guess at the structure, which DFT may not use (24 atoms): 10 s on 4 vCPUs (AMD EPYC).", "The learned potential PET-OMat, screening and relaxations of candidate slabs, 5 runs: from 49 s (at most 96 atoms, 1 face) to 5.0 min (at most 200 atoms, 7 faces) on 16 vCPUs, summing to 11 min.", "r²SCAN relaxation in a fixed cell, 4 runs (spin-polarised, cell with vacuum): from 35 s (24 atoms, 104 k-points, 5 steps) to 2.7 min (72 atoms, 39 k-points, 6 steps) on 16 vCPUs (AMD EPYC), summing to 6.1 min.", "r²SCAN single point, 7 runs (spin-polarised): from 29 s (24 atoms, 1,235 k-points) to 2.9 min (72 atoms, 76 k-points, cell with vacuum) on 16 vCPUs (AMD EPYC), summing to 8.4 min.", "Together these used 6.7 vCPU-hours.", "These runs were for 4 cuts of its faces together."]}}